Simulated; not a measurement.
{"formula": "Cu7Ag", "space_group": "C2/m", "property": "optical response and colour of a metal", "method": {"name": "r²SCAN", "program": "dft", "known_error": "In our tests on 21 metals, its reflectance near 633 nm missed the measured one by 4 percentage points in the median, but by 19 to 28 in copper, TiN and AuAl₂, and in an earlier test by 38 in VN."}, "notes": ["The spectrum is that of independent particles, without local fields or spin–orbit coupling. The free electrons' damping isn't calculated, but taken as 0.1 eV. The transitions between bands are smeared by 0.1 eV, and their lifetimes, which would smooth peaks and dips, are left out.", "A reflectance is a flat surface's at normal incidence, and the colour is that of its mirror reflection in daylight. They and ε are means over polarisations. The film is free-standing and has that mean ε, and the sunlight is AM1.5G. The sphere is far smaller than the wavelength, and a value for a range is a mean over photon energy.", "r²SCAN puts the filled d bands of Cu too high, so any transitions from them begin too low, in a true metal by some tenths of an eV.", "The lowest plasmon is taken as the first energy at which ε₁ rises through zero with an ε₂ under 2, or under 5 if that zero is sharp."], "values": {"unscreened_plasma_energy_of_free_electrons_eV": 8.68, "least_unscreened_plasma_energy_over_polarisations_eV": 8.5, "polarisation_of_plasmon_and_onset": "none, as they are those of the mean ε", "lowest_plasmon_eV": null, "interband_onset_eV": null, "reflectance_percent": {"450 nm": 57, "550 nm": 67, "633 nm": 73, "650 nm": 75}, "permittivity_at_633_nm": {"ε1": -11, "ε2": 7.6}, "interband_ε2": {"0.5 eV": 13, "0.75 eV": 3.8, "1 eV": 1.5, "1.25 eV": 0.78, "1.5 eV": 0.52, "2 eV": 6.9, "3 eV": 6.6, "5 eV": 6.4}, "plasmonic_quality_−ε1/ε2_at_633_nm": 1.4, "colour_CIELAB": {"L*": 85, "a*": 1, "b*": 9, "C*": 9}, "sunlight_absorbed_by_an_opaque_piece_percent": 19, "daylight_through_a_10_nm_film_percent": 41, "width_of_hyperbolic_range_eV": 0.0, "absorption_of_a_small_sphere_in_water_um2_per_um3": {"400 to 700 nm": 29, "700 to 1350 nm": 1.1}, "mean_interband_ε2_from_800_to_2500_nm": 2.8}, "structure": {"cell": {"a": 8.546, "b": 2.62, "c": 8.907, "beta": 101.45}, "sites": [["Cu", "2a", 0, 0, 0], ["Cu", "4i", 0.2406, 0, 0.3613], ["Cu", "4i", 0.2537, 0, 0.8799], ["Cu", "4i", 0.4933, 0, 0.2355], ["Ag", "2c", 0, 0, 0.5]], "relaxed_in": "r²SCAN", "starting_structure": "a calculated one from the Open Quantum Materials Database"}, "ground_state": {"method": "r²SCAN", "program": "dft", "energy_above_hull_meV_per_atom": 57, "magnetic_order": "none"}, "notes_on_the_results": {"notes": ["The free electrons' plasma energy is 8.68 eV (8.9 at 3° from a, 8.7 nearly perpendicular to the ab plane and 8.5 along b). The mean ε₁ first rises through zero at 9.29 eV, but with an ε₂ of 2.1 that is too damped to count as a plasmon. With such a loss a zero counts only if its width is under a fifth of its energy, and this one's width is more than that energy. The mean ε has no plasmon up to 21 eV.", "Up to 8 eV, the mean ε₂ of the transitions between bands has local peaks of 7.2 at 2.2 eV and 6.7 at 4.8 eV. It is already over 1 at 0.3 eV, the lowest energy that is looked at, so no onset is given. But it falls under 1 higher up. Counting only energies below 5 eV, it stays there longest from 1.15 eV, and that stretch ends at 1.63 eV.", "At 633 nm, depending on the polarisation, the reflectance runs from 71 to 74%, a contrast of 3 points.", "The absorption of a small sphere of it in water has no strong, clear peak between 0.5 and 5 eV, but rises to 78 μm² per μm³ by 5 eV. The sphere's plasmon needs ε₁ near −3.5 and a small ε₂.", "The remaining notes are on the crystal's structure and ground state.", "Another structure of this formula, one from OQMD in space group Pmmm, lies 7 meV per atom below the crystal."]}, "run_times": {"this_property": ["r²SCAN single point with independent-particle optics (8 atoms, 640 k-points, 320-point k-mesh for the optics, 111 bands, k·p interpolation between the k-points): 2.9 min on 4 vCPUs (AMD EPYC)."]}}